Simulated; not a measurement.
{"formula": "PdSe6Br2", "space_group": "P-1", "property": "Bader charges", "method": {"name": "r²SCAN+rVV10, with Bader's analysis of the density", "program": "our DFT code", "known_error": "In our tests on over 100 crystals, our DFT code's and VASP's mean charges of an element differed by 0.01 e in the median, and by about 0.3 e at most, in perchlorates, where our DFT code's match a calculation with all the electrons."}, "notes": ["Sites are numbered by element in the order of the structure's list, and are given only where an element's atoms differ by 0.05 e or more.", "A Bader charge is not an oxidation state: in a salt it's usually smaller, and in an alloy it also counts how the atoms share the space.", "Our own script averages the atoms' charges, and gives any maximum of the density on a bond between two like atoms of a non-metal or metalloid to those atoms."], "caution": "The crystal's structure or ground state is in some doubt; see the notes after the results.", "values": {"mean_charges_e": {"Pd": 0.36, "Se": 0.08, "Br": -0.41}, "charges_of_unlike_sites_e": {"Se1": 0.07, "Se2": 0.12, "Se3": 0.05}, "mean_basin_volumes_Å3": {"Pd": 19.1, "Se": 26.2, "Br": 31.8}}, "structure": {"cell": {"a": 4.367, "b": 7.592, "c": 8.025, "alpha": 66.25, "beta": 87.29, "gamma": 80.66}, "sites": [["Pd", "1a", 0, 0, 0], ["Se", "2i", 0.065, 0.5177, 0.7607], ["Se", "2i", 0.156, 0.73, 0.2859], ["Se", "2i", 0.1749, 0.2142, 0.4879], ["Br", "2i", 0.4026, 0.831, 0.8674]], "relaxed_in": "r²SCAN+rVV10", "starting_structure": "a calculated one from the Materials Project"}, "ground_state": {"method": "r²SCAN+rVV10", "program": "our DFT code", "energy_above_hull_meV_per_atom": 4, "magnetic_order": "none"}, "notes_on_the_results": {"notes": ["The remaining notes are on the crystal's structure and ground state.", "In our tests on compounds of Rh, Ir, Pd, Pt or Au with oxygen or a halogen, so narrow a gap in r²SCAN+rVV10 was typically 45 to 65% narrower than HSE06's, which may itself be too wide."]}, "run_times": {"this_property": ["Our DFT code, r²SCAN+rVV10 single point with Bader charges (9 atoms, 180 k-points): 16 s on 16 vCPUs (AMD EPYC)."]}}